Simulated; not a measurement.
{"material": "amorphous Sb₂₀Te₆₆Se₁₄", "family": "selector and phase-change alloys", "design": {"base": "Te", "second": "Sb", "second_percent": 20, "third": "Se", "third_percent": 14, "fourth": null, "fourth_percent": 0}, "nominal_atomic_percent": {"Sb": 20.0, "Se": 14.0, "Te": 66.0}, "method": "One cell of this glass. A learned potential (a NEP) made a melt of about 100 atoms at 1400 K. The DFT code then cooled it on r²SCAN+rVV10's own forces, from 1200 to 300 K at 14 K/ps under 0.3 GPa, at Γ, with large-core PAW datasets, a cutoff of 300 eV, a smearing of 0.15 eV, steps of 10 fs and a loose convergence of the electrons. It then relaxed the atoms and the volume at 0 K, with its usual datasets. One cell's values scatter about the glass's. The load was chosen to bring six trial glasses near their measured densities when a learned potential cooled them. So fast a quench leaves more disorder than a real glass has, and the composition may really crystallise or unmix. The DFT code calculated the cells in r²SCAN+rVV10 at Γ, without spin. A cell counts as relaxed if no force is over 0.15 eV/Å. A learned potential proposes how the ions follow a strain or a field, and directions in which it slides are pinned. That can leave one cell's modulus a fifth too high. The moduli are Voigt's averages, an upper bound. Neighbours are counted within 0.4 Å of the sum of their covalent radii but not across four-membered rings, and their means are over the atoms. The mean bond length averages each kind of bond's median. The formation energy is from the elements' crystals, in the same build and at the same cutoff but on their own k-meshes, with no correction. The electrons' responses are plain r²SCAN's. ε∞ and the Born charges are by perturbation theory, on a shifted 2×2×2 mesh. The spectrum is the DFT code's, of independent electrons on a 2×2×2 mesh, with the empty bands raised by HSE06's shift. Tauc's line is fitted where α is 100,000 to 400,000 per cm. The index is at 1550 nm, from that spectrum alone. The index leaves out the defects' absorption, below the Tauc gap or under 0.25 eV in r²SCAN. From that cut up to the foot of the range of Tauc's fit, or to 0.2 eV above the cut if that is higher, ε₂ is capped by a curve of Tauc's form, (1 − cut/E)², which is scaled to meet the spectrum there, so that ε₂ falls to zero with no step. That shape is a choice. The cut, and the share of ε₂ that the cap keeps, are the whole glass's. A nearly gapless cell's index can be a fifth from the others'. In plain r²SCAN this cell's gap is 0.51 eV at Γ, but 0.29 eV on the spectrum's mesh, so a gap at Γ overstates its band gap.", "check_against_measurements": "None of these values has been checked against measurements.", "atoms_in_the_cell": {"Sb": 20, "Se": 14, "Te": 66}, "density_g_per_cm3": 5.734, "youngs_modulus_gpa": null, "mean_coordination": 2.48, "mean_bond_length_angstrom": 2.819, "formation_energy_ev_per_atom": 0.031, "refractive_index": 4.823, "tauc_gap_ev": 0.671, "bulk_modulus_gpa": null, "shear_modulus_gpa": null, "electronic_dielectric_constant": 19.364, "hse06_gap_between_levels_at_gamma_ev": 0.763, "failures": ["It gave no ions' response. The learned potential, which proposes the ions' moves, kept sliding into other minima."], "structure_relaxed_by_dft": {"cubic_cell_side_angstrom": 15.131, "positions_angstrom": {"Sb": [[3.828, 12.742, 4.568], [2.715, 7.866, 5.478], [0.095, 12.951, 2.547], [5.931, 10.726, 0.506], [9.077, 9.674, 8.375], [9.468, 5.889, 6.815], [6.556, 2.918, 5.005], [12.835, 9.497, 0.718], [11.435, 12.969, 3.16], [9.24, 14.558, 6.449], [5.697, 6.559, 13.932], [4.992, 0.828, 9.103], [12.577, 12.531, 13.295], [4.242, 10.367, 12.237], [1.804, 13.888, 12.597], [0.284, 6.667, 12.584], [1.314, 2.857, 10.806], [14.953, 7.518, 8.453], [9.267, 3.54, 10.655], [10.993, 15.081, 0.824]], "Se": [[8.212, 14.035, 10.004], [13.312, 14.332, 15.043], [8.594, 9.305, 4.428], [7.786, 7.877, 6.965], [7.516, 2.732, 12.369], [9.437, 10.594, 2.613], [1.291, 13.233, 4.843], [10.927, 11.118, 14.776], [13.328, 11.077, 3.121], [14.669, 14.353, 11.441], [5.099, 6.327, 5.365], [8.051, 2.43, 8.637], [4.587, 9.154, 6.775], [3.637, 2.984, 8.351]], "Te": [[14.347, 3.998, 3.724], [7.805, 11.985, 6.503], [9.278, 7.161, 1.055], [1.894, 5.892, 7.427], [11.782, 13.239, 5.943], [3.916, 4.168, 4.552], [15.073, 2.55, 6.637], [5.529, 0.806, 2.752], [7.315, 7.248, 3.05], [9.462, 14.715, 13.691], [11.312, 7.69, 5.189], [6.851, 4.462, 7.496], [9.69, 12.11, 10.892], [11.075, 0.383, 11.474], [5.513, 5.259, 1.264], [7.725, 12.387, 1.954], [4.918, 4.754, 10.735], [3.836, 10.224, 3.315], [9.453, 4.662, 4.231], [2.571, 4.688, 12.69], [14.241, 5.244, 10.489], [11.458, 2.728, 1.127], [7.781, 8.654, 14.37], [3.172, 2.113, 2.102], [3.082, 12.411, 10.57], [13.445, 6.099, 6.081], [14.723, 10.759, 14.139], [0.097, 4.355, 14.517], [14.384, 10.396, 10.399], [8.437, 4.535, 13.979], [14.713, 0.587, 8.781], [13.263, 15.091, 3.991], [14.794, 1.928, 13.05], [12.26, 2.777, 12.08], [11.61, 9.834, 7.152], [12.336, 7.209, 13.742], [2.621, 1.608, 6.293], [8.123, 6.156, 10.624], [6.494, 0.377, 0.181], [11.973, 0.847, 8.506], [12.252, 3.654, 7.51], [1.601, 8.787, 10.485], [0.18, 9.539, 6.21], [13.316, 5.913, 2.005], [2.724, 14.494, 8.227], [3.323, 8.093, 14.596], [8.936, 0.144, 3.752], [3.34, 1.08, 12.057], [10.749, 2.403, 5.342], [1.871, 10.852, 1.38], [0.15, 7.959, 2.008], [6.566, 11.809, 13.063], [6.004, 0.461, 6.337], [14.512, 1.797, 1.898], [15.108, 11.656, 8.043], [5.993, 8.942, 10.585], [2.813, 6.432, 1.712], [4.373, 13.549, 15.045], [11.875, 12.204, 9.202], [10.951, 9.107, 12.304], [6.316, 12.743, 8.781], [3.74, 11.548, 7.172], [4.279, 7.039, 9.293], [8.64, 2.952, 1.11], [2.016, 15.017, 0.914], [10.542, 7.486, 9.991]]}}, "notes_on_the_results": {"why_null": "Values of youngs_modulus_gpa, bulk_modulus_gpa and shear_modulus_gpa that aren't known to be sound are left out."}, "run_times": ["melt and quench on a learned NEP in LAMMPS, and an anneal on PET-MAD-S 1.6, of which only 4 hot melts are used here, 6 runs (100 atoms): 613 to 881 s each on 4 vCPUs (Intel Xeon).", "r²SCAN+rVV10 dynamics in the DFT code, for one of a quench's four stages, 16 runs (100 atoms): 175 to 302 s each on one H100.", "r²SCAN+rVV10 relaxation, 4 runs (100 atoms): 134 to 275 s each on 8 vCPUs (AMD EPYC).", "r²SCAN optical spectrum and HSE06 levels in the DFT code, 4 runs (100 atoms): 143 to 523 s each on 16 vCPUs (AMD EPYC, Intel Xeon).", "r²SCAN+rVV10 elastic constants in the DFT code, with the ions' moves proposed by the learned potential PET-MAD-S 1.6, 4 runs (100 atoms): 207 to 408 s each on 16 vCPUs (AMD EPYC, Intel Xeon).", "r²SCAN response to a field in the DFT code, 2 runs (100 atoms): 35 to 48 s each on one H100.", "r²SCAN+rVV10 force constants in the DFT code, along moves proposed by the learned potential PET-MAD-S 1.6 (100 atoms): 126 s on 16 vCPUs (AMD EPYC).", "r²SCAN+rVV10 force constants in the DFT code, with no result: 132 s on 16 vCPUs (Intel Xeon)."]}